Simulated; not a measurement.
{"formula": "Rb2NpPu2Se6", "space_group": "C2/m", "property": "magnetic ground state among collinear orders", "method": {"name": "r²SCAN+rVV10", "program": "dft", "known_error": "On compounds of Ce, Yb and the actinides in our tests, it told rightly whether a magnet has a net moment or is an antiferromagnet in 29 of 41, and gave moments to 30 of 43 that have no magnetic order."}, "notes": ["The moments are spins alone, and a site's is that within a sphere whose radius is about 0.4 of its atom's shortest bond.", "A label such as Se1 counts that element's sites, in the structure's order.", "The values with spin–orbit coupling rest on a further run, with no atom moved and the spins started along c. All the others leave it out. A small change in an actinide's spin doesn't show that the coupling matters little.", "A partly filled 5f shell has several states in r²SCAN, and a calculation can end in one that is up to 0.1 eV per atom above the lowest, with another gap and another ranking of the magnetic orders.", "The moments on neptunium and plutonium are the spins alone, without the orbital moment, which opposes the spin and is usually as large or larger. The real moments on neptunium and plutonium, and their order, may be quite different, or they may vanish. With five 5f electrons plutonium's real moment is about 1 μB at most, and with six it is zero, so a larger spin here doesn't mean a larger real moment.", "r²SCAN puts the filled 5f levels of neptunium and plutonium too high and the empty ones too low, so the real gap may be much wider than r²SCAN's.", "With spin–orbit coupling a gap in r²SCAN+rVV10 is usually too narrow, so it needn't be nearer the real one than the gap without."], "caution": "Some of these results are doubtful; see the notes after them.", "structure": {"cell": {"a": 7.385, "b": 12.651, "c": 8.357, "beta": 107.25}, "sites": [["Rb", "4g", 0, 0.1691, 0], ["Np", "2c", 0, 0, 0.5], ["Pu", "4h", 0, 0.3336, 0.5], ["Se", "4i", 0.2582, 0, 0.3067], ["Se", "8j", 0.2284, 0.1631, 0.6942]], "relaxed_in": "r²SCAN+rVV10", "starting_structure": "a calculated one from the Alexandria database"}, "values": {"magnetic_order": "ferromagnetic", "kind_of_order_is_decided_in_this_method": null, "net_moment_μB_per_formula_unit": 13.0, "magnetisation_T": 0.41, "site_moments_μB": {"Np": 3.17, "Pu": 4.79, "Se1": -0.09, "Se2": -0.09}, "with_spin_orbit": {"sizes_of_spin_moments_μB": {"Np": 3.01, "Pu": 4.62}, "net_spin_moment_μB_per_formula_unit": 12.6}, "without_it_on_the_same_k_points": {"sizes_of_spin_moments_μB": {"Np": 3.17, "Pu": 4.79}, "net_spin_moment_μB_per_formula_unit": 13.0}, "list_of_orders": [{"order": "parallel spins", "energy_meV_per_magnetic_atom": 0}, {"order": "spins opposed in all of the Pu–Pu pairs at 4.20 Å, none of the Np–Pu pairs at 4.21 Å, half at 4.23 Å and half at 8.37 Å", "energy_meV_per_magnetic_atom": 17.7}, {"order": "spins opposed in none of the Pu–Pu pairs at 4.20 Å, none of the Np–Pu pairs at 4.21 Å, all at 4.23 Å and all at 8.37 Å", "energy_meV_per_magnetic_atom": 24}, {"order": "Np opposed to Pu (spins opposed in none of the Pu–Pu pairs at 4.20 Å, all of the Np–Pu pairs at 4.21 Å, all at 4.23 Å and all at 8.37 Å)", "energy_meV_per_magnetic_atom": 39}]}, "ground_state": {"method": "r²SCAN+rVV10", "program": "dft", "energy_above_hull_meV_per_atom": 9}, "notes_on_the_results": {"notes": ["By their coarse meshes of k-points, the list's energies can be several meV off.", "This is the lowest state found from 13 collinear starts. The list's distances and energies, per Np or Pu atom, are from rougher runs with fewer k-points, on the structure relaxed from parallel spins. The list leaves out further states, from +30 up.", "A run with spin–orbit coupling can settle in several states, so it was started both afresh and from the saved density of a run without the coupling. The start from the density gives the values with the coupling, since it ended 46 meV per Np or Pu atom below the fresh start, which had a gap of 0.30 eV. These starts can't rule out a still lower state. Each run that read the density was on the DFT code, and its time includes a repeat of the run that saved it."]}}